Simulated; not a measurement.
{"formula": "Nb6MoRu5", "space_group": "Immm", "property": "electric field gradients and quadrupole couplings", "method": {"name": "r²SCAN", "program": "dft", "known_error": "In our tests on 74 crystals, 83 quadrupole couplings of various elements lay typically 10% from the measured ones, and within 25% four times in five, though small ones can be far off."}, "notes": ["The gradients are for atoms at rest. Vzz is the tensor's principal value of largest size. A coupling is the size of eQVzz/h, for the isotope's tabulated quadrupole moment Q (Stone, IAEA, INDC(NDS)-0833, 2021). A site's number counts its element's sites in the structure's order."], "caution": "Some of these results are doubtful; see the notes after them.", "values": {"sites": {"Nb1": {"Vzz_1e21_V_per_m2": -1.1, "asymmetry": 0.31, "Vzz_axis": "along a", "isotope": "93Nb", "quadrupole_coupling_size_MHz": 8.52, "highest_NQR_line_MHz": 1.41}, "Nb2": {"Vzz_1e21_V_per_m2": -0.74, "asymmetry": 0.62, "Vzz_axis": "along its bonds to Mo and Ru", "isotope": "93Nb", "quadrupole_coupling_size_MHz": 5.74, "highest_NQR_line_MHz": 0.926}, "Mo": {"Vzz_1e21_V_per_m2": 0.68, "asymmetry": 0.43, "isotope": "95Mo", "quadrupole_coupling_size_MHz": 0.364, "highest_NQR_line_MHz": 0.106}, "Ru1": {"Vzz_1e21_V_per_m2": -2.69, "asymmetry": 0.3, "isotope": "101Ru", "quadrupole_coupling_size_MHz": 29.9, "highest_NQR_line_MHz": 8.82}, "Ru2": {"Vzz_1e21_V_per_m2": 4.01, "asymmetry": 0.29, "isotope": "101Ru", "quadrupole_coupling_size_MHz": 44.6, "highest_NQR_line_MHz": 13.2}, "Ru3": {"Vzz_1e21_V_per_m2": 2.57, "asymmetry": 0.07, "isotope": "101Ru", "quadrupole_coupling_size_MHz": 28.5, "highest_NQR_line_MHz": 8.55}}}, "structure": {"cell": {"a": 4.428, "b": 6.453, "c": 13.343}, "sites": [["Nb", "4g", 0, 0.2439, 0], ["Nb", "8l", 0, 0.2543, 0.3352], ["Mo", "2b", 0, 0.5, 0.5], ["Ru", "2c", 0.5, 0.5, 0], ["Ru", "4i", 0, 0, 0.1752], ["Ru", "4j", 0.5, 0, 0.3372]], "relaxed_in": "r²SCAN", "starting_structure": "a calculated one from the Alexandria database"}, "ground_state": {"method": "r²SCAN", "program": "dft", "energy_above_hull_meV_per_atom": 47, "magnetic_order": "none"}, "notes_on_the_results": {"notes": ["By Löwdin's projections, Nb1's d orbitals hold 4.16 electrons, and dxy + dx²−y² − (dxz + dyz)/2 − dz² is −0.07, with z along the axis of Vzz; Nb2's d orbitals hold 4.13 electrons, and dxy + dx²−y² − (dxz + dyz)/2 − dz² is −0.08, with z along the axis of Vzz. These counts move charge from anions to cations, so they compare only between sites with like neighbours, and to about 0.03 electron. A positive imbalance makes Vzz more positive, but uneven p orbitals, which aren't counted, often outweigh it.", "At Mo, Ru1, Ru2 and Ru3, a coarser mesh of k-points may change the gradient by up to a quarter, or by 0.04 × 10²¹ V/m² where it is small."]}, "run_times": {"this_property": ["r²SCAN single point with electric field gradients, 2 runs (12 atoms): 9 s (480 k-points) and 25 s (960 k-points) on 16 vCPUs.", "r²SCAN single point (12 atoms, 480 k-points): 15 s on 16 vCPUs (AMD EPYC).", "Together these used 13 vCPU-minutes."]}}